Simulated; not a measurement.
{"formula": "CaMgAu", "space_group": "P4/nmm", "property": "electric field gradients and quadrupole couplings", "method": {"name": "r²SCAN", "program": "dft", "known_error": "These runs use's own PAW data, which differ from the ground state's."}, "notes": ["The gradients are for atoms at rest. Vzz is the tensor's principal value of largest size. A coupling is the size of eQVzz/h, for the isotope's tabulated quadrupole moment Q (Stone, IAEA, INDC(NDS)-0833, 2021).", "Spin–orbit coupling is left out, which can move the gradients at and beside Au. In our tests it moved some heavy elements' by next to nothing, and Bi's in Bi₂Se₃ by over half."], "caution": "Some of these results are doubtful; see the notes after them.", "structure": {"origin_choice": 2, "cell": {"a": 4.339, "c": 7.628}, "sites": [["Ca", "2c", 0.25, 0.25, 0.355], ["Mg", "2a", 0.75, 0.25, 0], ["Au", "2c", 0.25, 0.25, 0.7692]], "relaxed_in": "r²SCAN", "starting_structure": "a calculated one from the Alexandria database"}, "values": {"sites": {"Ca": {"Vzz_1e21_V_per_m2": 0.48, "asymmetry": 0.0, "isotope": "43Ca", "quadrupole_coupling_size_MHz": 0.472, "highest_NQR_line_MHz": 0.101}, "Mg": {"Vzz_1e21_V_per_m2": 0.03}, "Au": {"Vzz_1e21_V_per_m2": -4.75, "asymmetry": 0.0, "Vzz_axis": "along c", "isotope": "197Au", "quadrupole_coupling_size_MHz": 62.8, "highest_NQR_line_MHz": 31.4}}}, "ground_state": {"method": "r²SCAN", "program": "dft", "energy_above_hull_meV_per_atom": 26, "magnetic_order": "none"}, "notes_on_the_results": {"notes": ["By Löwdin's projections in the DFT code, Au's d orbitals hold 9.76 electrons, and dxy + dx²−y² − (dxz + dyz)/2 − dz² is 0.00, with z along the axis of Vzz. These counts move charge from anions to cations, so they compare only between sites with like neighbours, and to about 0.03 electron. A positive imbalance makes Vzz more positive, but uneven p orbitals, which aren't counted, often outweigh it.", "The gradient at Au is less sure than the known error says. Those of linear gold(I) were 11 to 38% too small, and those of square-planar gold(III) up to 1.9 mm/s off, most of all where the measured one is near zero.", "At Ca and Mg, a coarser mesh of k-points may change the gradient by up to a quarter, or by 0.04 × 10²¹ V/m² where it is small.", "At Mg the asymmetry comes out as 0.00, and 25Mg's coupling and highest NQR line as 0.144 and 0.043 MHz. Only Vzz is given as a value, and it shows only that the gradient is near zero, since in a metal so small a one may be mostly the k-mesh's noise.", "The remaining notes are on the crystal's structure and ground state.", "The crystal lies 26 meV per atom above another structure of this formula, one from OQMD in space group Pnma."]}, "run_times": {"this_property": ["r²SCAN single point with electric field gradients (6 atoms, 2,744 k-points): 59 s on 4 vCPUs (Intel Xeon).", "r²SCAN single point with electric field gradients on a coarser k-mesh as a check (6 atoms, 1,280 k-points): 35 s on 4 vCPUs (Intel Xeon).", "r²SCAN single point (6 atoms, 640 k-points): 11 s on 4 vCPUs (AMD EPYC).", "Together these used 7.0 vCPU-minutes."]}}